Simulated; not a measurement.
{"formula": "Ba2Au3Ga5", "space_group": "Ibam", "property": "orbital make-up of the electronic states", "method": {"name": "r²SCAN, with Löwdin's projections of the states", "program": "our DFT code", "known_error": "In our tests on 61 crystals, our DFT code and VASP agreed within 0.05 eV on a centre and 1 point on a share nine times in ten, but another choice of orbitals often changes a share by 10 to 60% of itself, and typically moves a centre by 0.1 eV, or by 0.3 for an early metal's d and 0.7 for a metal's p."}, "notes": ["Our DFT code projects the states on free atoms' orbitals, made orthogonal by Löwdin's method, and our own script averages over energy, so counts and shares are approximate.", "A shell's centre is the mean energy of the middle 80% of its filled states, over all its element's atoms, and its marks are the means around their 10% and 90% points. Its count includes its share of the bonds, so a formally empty shell has one too.", "Energies are from the Fermi level, and states are counted down to −12 eV, or −17 for Ba 5p, Ga 4s and Ga 4p. A shell may have gaps between its marks, so its centre is a mean and needn't be a level. Weight in a distant band can pull a mark far out, and the centre too.", "Densities of states are of both spins, and are converged to about 5%, except beside narrow peaks and in dips. Those at the Fermi level are averaged over about 0.1 eV, so beside a steep edge they take in its tail.", "The rest of the states lies in shells that aren't named, such as most elements' outer s, or in no orbital, as between the atoms. Most metals' empty p shells aren't projected on, so their neighbours' counts and shares take in part of that weight.", "The empty d shell of Ba is projected on for the shares, and not for the counts.", "The d shell of Ba is wide enough to take in part of the neighbours' states, so its weight at the Fermi level can be too high.", "These states are calculated without spin–orbit coupling, which would split Au 5d and Ba 5p."], "structure": {"cell": {"a": 10.828, "b": 12.939, "c": 6.459}, "sites": [["Ba", "8j", 0.2461, 0.3746, 0], ["Au", "4a", 0, 0, 0.25], ["Au", "8j", 0.1215, 0.6269, 0], ["Ga", "4b", 0.5, 0, 0.25], ["Ga", "8g", 0, 0.2448, 0.25], ["Ga", "8j", 0.1309, 0.1243, 0]], "relaxed_in": "r²SCAN", "starting_structure": "a calculated one from the Open Quantum Materials Database"}, "values": {"filled_shells": {"Ba 5p": {"electrons_per_atom": 5.9, "centre_eV": -13.4, "lower_mark_eV": -13.6, "upper_mark_eV": -12.2}, "Au 5d": {"electrons_per_atom": 9.6, "centre_eV": -4.86, "lower_mark_eV": -5.9, "upper_mark_eV": -3.7}, "Ga 4s": {"electrons_per_atom": 1.3, "centre_eV": -6.07, "lower_mark_eV": -8.9, "upper_mark_eV": -1.7}, "Ga 4p": {"electrons_per_atom": 2.4, "centre_eV": -2.9, "lower_mark_eV": -8.0, "upper_mark_eV": -0.3}}, "states_at_the_fermi_level_per_eV_per_atom": 0.45, "mean_states_per_eV_per_atom_in_ranges_from_the_fermi_level": {"−1.5 to 0 eV": 0.46, "−0.3 to 0 eV": 0.5, "0 to 0.3 eV": 0.42, "0 to 1.5 eV": 0.35}, "shares_at_the_fermi_level_percent": {"Ga 4p": 54, "Ba 5d": 25, "Au 5d": 7, "Ga 4s": 6, "the rest": 9}, "states_at_the_fermi_level_per_eV_per_atom_of_its_element": {"Ba 5d": 0.55, "Au 5d": 0.1, "Ga 4s": 0.051, "Ga 4p": 0.48}}, "ground_state": {"method": "r²SCAN", "program": "our DFT code", "energy_above_hull_meV_per_atom": 7, "magnetic_order": "none"}, "notes_on_the_results": {"notes": ["Within 1.5 eV of the Fermi level the density of states, per eV and atom and averaged over about 0.1 eV, is highest (0.58) at −0.40 eV. It stays above half of that from −1.73 to +1.38 eV, which reaches beyond those 1.5 eV. Within 1.5 eV of the Fermi level it is lowest (0.26) at the upper end of that range."]}, "run_times": {"this_property": ["Our DFT code, r²SCAN single point with density of states, 2 runs (20 atoms, 7×7×7 k-mesh, 12×12×12 k-mesh for the density of states): 2.7 to 3.0 min each on 16 vCPUs (AMD EPYC).", "Of these, the runs added for the analysis of the shells (methods run: r²SCAN) used 47 vCPU-minutes.", "Of these, the runs added for the analysis of the Fermi level (methods run: r²SCAN) used 43 vCPU-minutes.", "A calculation may also rest on runs that weren't added for it."]}}